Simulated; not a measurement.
{"formula": "Er2NiAs2", "space_group": "P6_3/mmc", "property": "band gap", "method": {"name": "HSE06, without phonons or spin–orbit coupling", "program": "our DFT code", "known_error": "In our tests HSE06 closed several narrow gaps, of up to 0.3 eV, and an optical one of 0.75 eV. A zero can also be false where the real crystal has a lower symmetry."}, "notes": ["The remaining notes are on the crystal's structure and ground state.", "Er is calculated as trivalent, with its 4f electrons held in the core, so their moment and levels are left out. Its PAW file is pslibrary's, regenerated with an added f projector that was set by agreement with VASP."], "structure": {"cell": {"a": 4.049, "c": 14.034}, "sites": [["Er", "4f", "1/3", "2/3", 0.6175], ["Ni", "2b", 0, 0, 0.25], ["As", "2a", 0, 0, 0], ["As", "2c", "1/3", "2/3", 0.25]], "relaxed_in": "r²SCAN", "starting_structure": "a calculated one from the Materials Project"}, "values": {"band_gap_eV": 0.0}, "ground_state": {"method": "r²SCAN", "program": "our DFT code", "energy_above_hull_meV_per_atom": 27, "band_gap_eV": 0.0, "magnetic_order_without_4f_moments": "none"}, "run_times": {"this_property": ["Our DFT code, HSE06 single point with band energies (10 atoms, 98 k-points, bands at 2 k-points): 1.7 min on 16 vCPUs (AMD EPYC)."]}}